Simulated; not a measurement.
{"formula": "Ca(NH3)2(BH4)2", "space_group": "Pbcn", "property": "refractive index and optical absorption", "method": {"name": "r²SCAN+rVV10 by independent particles, moved to HSE06's gap, without excitons, local fields, phonons or spin–orbit coupling", "program": "dft", "known_error": "In our tests on 54 crystals with direct gaps over 1.2 eV, it missed the refractive index measured below the gap by 3% on average, while Abbe numbers were about a quarter too high, and absorption near the edge was often only half the measured."}, "notes": ["Local fields would lower the index and the absorption most for light polarised perpendicular to its layers. In our tests on four layered semiconductors, that index less the one within the layers was 0.2 to 0.6 too high, so a large birefringence may be half the real one, and a small one many times too small or of the wrong sign.", "The onsets share the error of HSE06's gap. In our tests on 19 crystals other than halides to which it gave over 6 eV, HSE06 missed the measured gap, mostly an edge of absorption, by 0.65 eV on average, and was usually too narrow.", "The remaining notes are on the crystal's structure and ground state.", "The gap in r²SCAN+rVV10 is typically 20 to 30% too narrow, by our tests."], "structure": {"cell": {"a": 6.371, "b": 8.074, "c": 12.039}, "sites": [["Ca", "4c", 0, 0.2483, 0.25], ["B", "8d", 0.2309, 0.4714, 0.6583], ["N", "8d", 0.2571, 0.2553, 0.9133], ["H", "8d", 0.0953, 0.4534, 0.1083], ["H", "8d", 0.1136, 0.2933, 0.886], ["H", "8d", 0.1022, 0.0193, 0.1085], ["H", "8d", 0.177, 0.3263, 0.6658], ["H", "8d", 0.2335, 0.1434, 0.9498], ["H", "8d", 0.2054, 0.1674, 0.4771], ["H", "8d", 0.2425, 0.0254, 0.7523]], "relaxed_in": "r²SCAN+rVV10", "starting_structure": "a calculated one from the Materials Project"}, "values": {"refractive_index_at_long_wavelengths": 1.59, "electronic_permittivity": 2.52, "refractive_index_at_589_nm": 1.6, "refractive_index_at_589_nm_by_polarisation": {"along a": 1.61, "along b": 1.61, "along c": 1.6}, "birefringence_at_long_wavelengths": 0.014, "birefringence_at_589_nm": 0.015, "abbe_number": 52, "onset_of_direct_absorption_at_1_per_μm_eV": 7.23, "onset_above_band_gap_eV": 0.06, "onset_of_direct_absorption_at_10_per_μm_eV": 7.8, "direct_absorption_at_589_nm_per_μm": 0, "efficiency_of_an_ideal_solar_cell_0.5_μm_thick_by_direct_absorption_percent": 0.0}, "ground_state": {"method": "r²SCAN+rVV10", "program": "dft", "energy_above_hull_meV_per_atom": 0, "magnetic_order": "none"}, "notes_on_the_results": {"notes": ["Every transition is moved up by 1.02 eV, which makes the least direct gap 7.17 eV, as in HSE06. That is also its band gap.", "The transition across r²SCAN+rVV10's least direct gap, at Γ, is allowed: its Kane energy 2|p|²/m is 1.41 eV, as a mean over polarisations (0.00 along a, 0.00 along b and 4.2 along c).", "Some polarisation reaches 1 per μm at 7.18 eV, and at 7.77 eV all of them do, a spread of 0.60 eV. By axis, it is first reached at 7.34 eV along a, 7.77 eV along b and 7.18 eV along c.", "Up to 14 eV, the mean ε₂, smoothed, has peaks of 3.5 at 8.8 eV, 3.0 at 10.9 eV and 3.0 at 13.1 eV."]}, "run_times": {"this_property": ["HSE06 single point with band energies (76 atoms, 12 k-points, bands at 6 k-points): 30 s on 16 vCPUs (AMD EPYC).", "r²SCAN+rVV10 single point with independent-particle optics, 2 runs (76 atoms, 36 k-points): 24 s (1 k-point for the optics, 142 empty bands) and 3.4 min (193 empty bands) on 16 vCPUs (AMD EPYC).", "Together these used 68 vCPU-minutes."]}}